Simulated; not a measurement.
{"formula": "IrInGe", "space_group": "P4/nmm", "property": "optical response and colour of a metal", "method": {"name": "r²SCAN", "program": "dft", "known_error": "In our tests on 21 metals, its reflectance near 633 nm missed the measured one by 4 percentage points in the median, but by 19 to 28 in copper, TiN and AuAl₂, and in an earlier test by 38 in VN."}, "notes": ["The spectrum is that of independent particles, without local fields or spin–orbit coupling. The free electrons' damping isn't calculated, but taken as 0.1 eV. The transitions between bands are smeared by 0.1 eV, and their lifetimes, which would smooth peaks and dips, are left out.", "A reflectance is a flat surface's at normal incidence, and the colour is that of its mirror reflection in daylight. They and ε are means over polarisations. The film is free-standing and has that mean ε, and the sunlight is AM1.5G. The sphere is far smaller than the wavelength, and a value for a range is a mean over photon energy. The dip is the lowest clear local minimum from 390 to 750 nm, and its place is only rough.", "The lowest plasmon is taken as the first energy at which ε₁ rises through zero with an ε₂ under 2, or under 5 if that zero is sharp. The strongest peak of energy loss can lie far higher. Over 8 eV ε₁ often grazes zero, so the plasmon can be many eV wide, and another zero could have counted. Its energy hasn't been tested against measurement."], "values": {"unscreened_plasma_energy_of_free_electrons_eV": 6.32, "least_unscreened_plasma_energy_over_polarisations_eV": 5.64, "polarisation_of_plasmon_and_onset": "across c", "lowest_plasmon_eV": 14.98, "interband_onset_eV": null, "reflectance_percent": {"450 nm": 46, "550 nm": 45, "633 nm": 55, "650 nm": 60}, "permittivity_at_633_nm": {"ε1": -4.4, "ε2": 8.3}, "dip_in_reflectance": {"wavelength_nm": 560, "reflectance_percent": 44}, "interband_ε2": {"0.5 eV": 63, "0.75 eV": 52, "1 eV": 31, "1.25 eV": 19, "1.5 eV": 12, "2 eV": 8.0, "3 eV": 12, "5 eV": 7.4}, "plasmonic_quality_−ε1/ε2_at_633_nm": 0.54, "colour_CIELAB": {"L*": 74, "a*": 5, "b*": 0, "C*": 5}, "sunlight_absorbed_by_an_opaque_piece_percent": 34, "daylight_through_a_10_nm_film_percent": 38, "width_of_hyperbolic_range_eV": 0.0, "absorption_of_a_small_sphere_in_water_um2_per_um3": {"400 to 700 nm": 22, "700 to 1350 nm": 4.5}, "mean_interband_ε2_from_800_to_2500_nm": 33}, "structure": {"origin_choice": 2, "cell": {"a": 4.337, "c": 6.107}, "sites": [["Ir", "2c", 0.25, 0.25, 0.2957], ["In", "2a", 0.75, 0.25, 0], ["Ge", "2b", 0.75, 0.25, 0.5]], "relaxed_in": "r²SCAN", "starting_structure": "a guess, made by putting other elements into another crystal's structure, and relaxing or resizing it with learned potentials"}, "ground_state": {"method": "r²SCAN", "program": "dft", "energy_above_hull_meV_per_atom": 30, "magnetic_order": "none"}, "notes_on_the_results": {"notes": ["The free electrons' plasma energy is 6.32 eV (6.6 across c and 5.6 along c). The plasmon is given for light polarised across c, where the crystal conducts best. That polarisation's ε₁ first rises through zero at 4.42 eV, but with an ε₂ of 5.5 that is too damped to count as a plasmon. The lowest zero that is sharp, or has little loss, is the plasmon at 14.98 eV.", "Up to 8 eV, the mean ε₂ of the transitions between bands has local peaks of 12 at 2.5 eV and 9.5 at 6.8 eV. For light polarised across c, the ε₂ of the transitions between bands is already over 1 at 0.3 eV, the lowest energy that is looked at, so no onset is given. A clear window, in which it stays under 1 just above the plasmon, is looked for only where the plasmon lies under 5 eV.", "At 633 nm, by axis, ε is −6.4 + 7.3i across c and −0.47 + 10i along c. Depending on the polarisation, it reflects 61% across c and 44% along c, a contrast of 18 points by the unrounded values.", "Between 0.5 and 5 eV, a small sphere of it in water absorbs with its most prominent peak at 4.32 eV, where its cross-section for each volume is 62 μm² per μm³ and ε is −0.58 + 6.0i. The sphere's plasmon needs ε₁ near −3.5 and a small ε₂.", "From 1.99 eV to 3.09 eV, ε₁ is negative for one polarisation and positive for another, and that is the widest of several such stretches. But to count as hyperbolic it has to be larger in size than ε₂ in both, and no such range is 0.05 eV wide. Within that stretch it comes nearest at 2.17 eV, where ε is −1.5 + 9.2i across c and 1.9 + 13i along c."]}, "run_times": {"this_property": ["r²SCAN single point with independent-particle optics (6 atoms, 490 k-points, 245-point k-mesh for the optics, 90 bands, k·p interpolation between the k-points): 41 s on 4 vCPUs (AMD EPYC)."]}}